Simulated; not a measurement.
{"formula": "MoS2", "space_group": "P6_3/mmc", "property": "a dopant's or impurity's charge states, levels and formation energy", "of": {"defect": "interstitial Ar"}, "series": ["Guests between the atoms in MoS2 (P6_3/mmc)", "Ar between the atoms in different crystals"], "results": {"r²SCAN+rVV10": {"method": {"name": "r²SCAN+rVV10 supercell at one k-point, searched from several starting structures in PBEsol, corrected for its size, and set against HSE06's band edges, with the energies of the states that are stable or nearly so from a larger supercell of 114 atoms at four k-points", "program": "VASP 6.6.1 for the supercells and the alignment of the band edges, and our DFT code for the host's permittivities, gap in HSE06 and competing phases, with our own scripts for the search, the relaxations and the size correction", "known_error": "As it's run here, against 10 measured levels of interstitials (all in Si or Ge), this method was 0.08 eV off on average, or 7% of the gap (18% at worst), where guessing mid-gap is 27% off. Any that it didn't find in the gap (2) count as at its edge. That passed our mark. The tests of the method as it's run here weren't blind: the calculation, and our rules for which values count, were refined after results on those cases had been seen, though nothing was fitted to them. Formation energies were checked only for 8 interstitial 3d metals in Si, and were 0.43 eV (16%) from measured ones on average, and mostly too low.", "formation_energies": "They are VASP's, all lowered by 0.03 eV, which is our DFT code's difference from it on single points at a charge of 0, each with its own elements. That is because VASP's PAW files here are lighter."}, "values": {"host_band_gap_in_HSE06_eV": 1.48, "stable_charges": [0], "transition_levels": [], "formation_energy_with_fermi_level_at_valence_band_top_eV": {"0": 3.85}, "formation_energy_with_fermi_level_in_mid_gap_eV": 3.85, "growth_for_these_energies": {"favours_the_defect": "most", "chemical_potentials_from_elements_at_0_K_eV": {"Ar": 0.0}, "in_equilibrium_with": ["elemental Ar"]}}, "bader_charges": {"method": "Bader's partition of r²SCAN+rVV10's density in our DFT code, on VASP's structures and spins, in units of e. They are usually much smaller than formal charges.", "by_the_cell's_charge": {"0": {"guest": -0.01, "nearest_neighbours": [{"element": "S", "count": 6, "mean_charge": -0.66, "in_the_perfect_crystal": -0.66}]}}}, "second_code": {"method": "Our DFT code repeated the stable states in r²SCAN+rVV10 as single points on VASP's structures and spins, with its own PAW files and its own energies of the elements. It then searched each for a lower electronic state, with the spin free and the atoms held. The structures, the band edges, any change in a larger supercell and any hydrogen-like estimate are taken from the first calculation, so those aren't checked.", "formation_energy_from_the_elements_in_mid_gap": {"VASP_eV": 3.88, "dft_eV": 3.85, "difference_as_percent": -0.8}, "search_by_charge": {"0": "It found no state more than 0.05 eV lower."}}}, "HSE06": {"method": {"name": "HSE06 supercell at one k-point, with the atoms relaxed from where r²SCAN+rVV10 left them after a search in PBEsol, and corrected for its size, with r²SCAN+rVV10's changes of energy in a larger supercell of 114 atoms at four k-points", "program": "Our DFT code, after the semilocal runs in VASP 6.6.1, with our own scripts for the search, the relaxations and the size correction", "known_error": "As it's run here, against 9 measured levels of interstitials (all in Si or Ge), this method was 0.13 eV off on average, or 12% of the gap (28% at worst), where guessing mid-gap is 26% off. Any that it didn't find in the gap (2) count as at its edge. That missed our pass mark, since it lacked over a fifth of the levels. It gave no value for 1 more. The tests of the method as it's run here weren't blind: the calculation, and our rules for which values count, were refined after results on those cases had been seen, though nothing was fitted to them."}, "values": {"host_band_gap_eV": 1.35, "stable_charges": [0], "transition_levels": []}}, "DD-RSH-CAM": {"method": {"name": "DD-RSH-CAM supercell at one k-point, with the atoms relaxed from where r²SCAN+rVV10 left them after a search in PBEsol, and corrected for its size, with r²SCAN+rVV10's changes of energy in a larger supercell of 114 atoms at four k-points", "program": "Our DFT code, after the semilocal runs in VASP 6.6.1, with our own scripts for the search, the relaxations and the size correction", "known_error": "As it's run here, against 9 measured levels of interstitials (all in Si or Ge), this method was 0.23 eV off on average, or 20% of the gap (54% at worst), and mostly too high, where guessing mid-gap is 26% off. Any that it didn't find in the gap (2) count as at its edge. That missed our pass mark, since it lacked over a fifth of the levels. It gave no value for 1 more. The tests of the method as it's run here weren't blind: the calculation, and our rules for which values count, were refined after results on those cases had been seen, though nothing was fitted to them."}, "values": {"host_band_gap_eV": 1.38, "stable_charges": [0], "transition_levels": []}}}, "agreement": "The functionals r²SCAN+rVV10, HSE06 and DD-RSH-CAM agree that this defect stays neutral, with no donor or acceptor level. These results aren't independent: the hybrids start from r²SCAN+rVV10's structures and spins, or from each other's, and try no other charge, and r²SCAN+rVV10 takes HSE06's band edges.", "formation_energy_from_the_elements_in_mid_gap": {"about": "The guest comes from its element at 0 K, and any atom that it replaces returns to its own, so no compound limits their chemical potentials. The Fermi level is in the middle of HSE06's gap, and each method has its own lowest charge there. The elements have r²SCAN's structures and magnetic orders in each method, but for weak moments and moves worth under 0.05 eV, and any change that r²SCAN found in a larger supercell is added in each. Unless it's noted otherwise, the r²SCAN and rev-vdW-DF2 values are VASP's, shifted by our DFT code's difference from it on single points in r²SCAN. The HSE06 value comes from the same code and supercells as its levels, with no dispersion forces. The rev-vdW-DF2 value comes from single points in VASP on r²SCAN's structures and spins, at each charge within 0.5 eV of the lowest in r²SCAN. HSE06's and rev-vdW-DF2's formation energies haven't been checked against measurements.", "r²SCAN+rVV10": {"program": "VASP, shifted towards our DFT code", "charge": 0, "energy_eV": 3.85}, "HSE06": {"program": "our DFT code", "charge": 0, "energy_eV": 4.03, "by_charge_with_fermi_level_at_valence_band_top_eV": {"0": 4.03}}, "rev-vdW-DF2": {"program": "VASP, shifted towards our DFT code", "charge": 0, "energy_eV": 3.65}, "agreement": {"on_the_sign": "they agree", "spread_eV": 0.38, "spread_as_percent_of_the_mean_size": 10}}, "explaining_quantities": {"about": "These are for the first supercell, and the charges that came out stable, except those whose energy is only an estimate. Each functional relaxes from the last one's structure, and stops once it's predicted to gain under 8 meV more (16 in r²SCAN, after its first step), so distances may be a few hundredths of an Å off its own minimum, or still the last one's. One k-point can split bonds that should be equal, by as much as 6% for a soft centre in a narrow gap, and so a splitting of that size doesn't show a real distortion. A guest's move off its site may be false too. Orbitals are Kohn–Sham ones at the supercell's one k-point, which misses the band edges, and count from that functional's own valence-band top with no correction for the cell's charge, so they aren't transition levels. The nearest atoms needn't all be bonded.", "host_band_edges_on_r²SCAN+rVV10's_structure_with_the_mean_potentials_aligned": {"r²SCAN+rVV10": {"valence_band_top_eV": 0.0, "conduction_band_bottom_eV": 1.02}, "HSE06": {"valence_band_top_eV": -0.29, "conduction_band_bottom_eV": 1.19}}, "host_static_permittivity_in_r²SCAN_principal_values": [5.8, 14.8, 14.8], "r²SCAN+rVV10": {"moments_and_shares": "within VASP's atomic spheres", "by_charge": {"0": {"nearest_atoms_Å": {"S": [2.66, 2.66, 2.66, 2.66, 2.67, 2.67]}, "largest_move_of_a_host_atom_Å": 0.3, "the_cell's_moment_μB": 0, "highest_filled_orbital": {"eV": -0.22, "percent_on_the_guest": 0}, "lowest_empty_orbital": {"eV": 1.28, "percent_on_the_guest": 0}}}}, "HSE06": {"moments_and_shares": "Hirshfeld's and Voronoi's, in our DFT code", "by_charge": {"0": {"nearest_atoms_Å": {"S": [2.67, 2.67, 2.67, 2.67, 2.67, 2.67]}, "largest_move_of_a_host_atom_Å": 0.29, "the_cell's_moment_μB": 0, "highest_filled_orbital": {"eV": -0.25, "percent_on_the_guest": 0}, "lowest_empty_orbital": {"eV": 1.73, "percent_on_the_guest": 0}}}}, "DD-RSH-CAM": {"moments_and_shares": "Hirshfeld's and Voronoi's, in our DFT code", "by_charge": {"0": {"nearest_atoms_Å": {"S": [2.67, 2.67, 2.67, 2.67, 2.68, 2.68]}, "largest_move_of_a_host_atom_Å": 0.29, "the_cell's_moment_μB": 0, "highest_filled_orbital": {"eV": -0.23, "percent_on_the_guest": 0}, "lowest_empty_orbital": {"eV": 1.74, "percent_on_the_guest": 0}}}}}, "structure": {"host": {"relaxed_in": "r²SCAN+rVV10", "relaxed_by": "our DFT code", "cell": {"a": 3.173, "c": 12.436}, "sites": [["Mo", "2c", "1/3", "2/3", 0.25], ["S", "4f", "1/3", "2/3", 0.6249]], "starting_structure": "a measured one from the Crystallography Open Database"}, "defect_in_r²SCAN+rVV10": {"supercell_vectors_Å": [[9.52, 0.0, 0.0], [4.76, 8.244, 0.0], [0.0, 0.0, 12.436]], "the_16_nearest_atoms_from_the_guest_by_charge_Å": {"0": [["S", 0.0, 1.93, -1.83], ["S", 0.0, -1.93, 1.83], ["S", -1.68, 0.97, 1.83], ["S", 1.68, -0.97, -1.83], ["S", 1.68, 0.98, 1.83], ["S", -1.68, -0.98, -1.83], ["Mo", 1.59, -0.92, 3.3], ["Mo", -1.59, 0.92, -3.3], ["Mo", 0.0, 1.84, 3.3], ["Mo", 0.0, -1.84, -3.3], ["Mo", -1.6, -0.92, 3.3], ["Mo", 1.6, 0.92, -3.3], ["S", -3.16, -1.82, 1.71], ["S", 3.16, -1.82, 1.71], ["S", 3.16, 1.82, -1.71], ["S", -3.16, 1.82, -1.71]]}}}, "notes": {"on all the methods": ["Charges from +2 to −2 were calculated, in a supercell of 54 atoms whose images lie 9.5 Å apart. There, at one mean-value k-point, away from Γ, VASP relaxed 15 defect structures with PBEsol, and then, with r²SCAN+rVV10, the best at each charge that the defect held. A relaxation stops, often at its first step in the second functional, once it is predicted to gain under 4 meV more in the first or 8 meV in the second (16 after its first step), and that gain is counted. One that runs out of steps may have up to 50 meV left. The size correction (after Kumagai and Oba) uses a static permittivity of 5.8 to 14.8 by axis. That correction takes the crystal as uniform, and served for the search's comparisons of sites, structures and spins in PBEsol and r²SCAN+rVV10, and for relaxation energies. For the formation energies and levels it was then replaced, in each functional and supercell, by a like correction for a Gaussian charge in a stack of dielectric slabs, one for each layer, with 0.7 Å of vacuum between them and the same overall permittivities. That includes a dipole across the nearest gap between layers, whose size was matched to the far atoms' potentials. None of the tests against measurements used the slabs. Of the structures in PBEsol, 4 began from random places, at a charge of 0. Where PBEsol left other forms near the best there, the lowest few were relaxed in r²SCAN+rVV10 too. That stage found no clearly lower state that is counted.", "At a charge of 0, it has 6 S at 2.67 Å.", "At a charge of +2 at least one starting structure didn't settle, or moved atoms too far out for this cell, and is left out. Each layer's mean position in its plane was held, since in a supercell one defect can make whole layers slide, as it couldn't in a large crystal.", "Only its likeliest places and some random ones were calculated, so a lower one may have been missed.", "A guest that takes a host atom's site, and leaves that atom between the others, can count as this defect too, but the search often misses such forms. The values aren't compared with those of the two as separate defects, which may cost less.", "Only the nearest neighbours are listed, so longer bonds may be left out.", "Every value leaves out spin–orbit coupling, which in r²SCAN+rVV10 hardly changes the host's gap.", "The host was relaxed with its symmetry kept. On a coarser k-mesh that both codes took, VASP's gap with the supercell's PAW files differs from our DFT code's in HSE06 by +0.013 eV (+0.9%), and in DD-RSH-CAM by +0.011 eV (+0.7%).", "DD-RSH-CAM's share of exact exchange comes from the electronic permittivity in r²SCAN, and wasn't made self-consistent. Fitted to the screening in the random-phase approximation on r²SCAN's bands, its inverse range is 1.39 Å⁻¹.", "The search can still miss a lower structure. In 91 settled defects of a random sample, twelve further random starting structures at each charge that they held lowered the least energy at some Fermi level by over 0.1 eV in 11, in r²SCAN's first supercell. The median of those falls was 0.4 eV (17% of the gap), and the largest 1.9 eV. Counting unstable charges too, 27 of 424 states fell by over 0.1 eV. This record's values include no such further random structures.", "To scale any error here, 0.1 eV is 6.8% of this crystal's gap in HSE06. The tests and other runs of ours that the methods' notes cite mostly used earlier builds of the programs."], "on r²SCAN+rVV10": ["Aligned by the mean electrostatic potential, HSE06's valence-band top lies 0.29 eV below r²SCAN+rVV10's, and its conduction-band bottom 0.17 eV above r²SCAN+rVV10's, whose gap is 1.02 eV with the supercell's settings. Unless it is said below, a deep level stays put while those edges move, so its depth changes by that edge's shift.", "With r²SCAN+rVV10, VASP also relaxed the states that are stable or nearly so in a larger supercell, of 114 atoms whose images lie 13.8 Å apart, and corrected them likewise. That changed their energies by +0.16 eV at 0. In that cell they and the perfect crystal were last relaxed with four k-points in place of one, which by itself changed their energies by up to 0.01 eV. The results include those changes, while the structures are the first cell's. Any other charge takes the change of the nearest one that was repeated. Counting from the valence-band top, the first cell alone gave no level in the gap. A still larger cell might move the formation energy by up to as much again, either way.", "The defect is neutral at every Fermi level, with no level in the gap.", "The supercell's shape and volume were held, and the strain around this Ar reaches its images, so the formation energies may be too high or too low.", "The chemical potentials rest on energies at 0 K in r²SCAN+rVV10, by our DFT code, of the elements, the host and any competing phases, each relaxed within its symmetry and searched for lower magnetic states in small cells. Those phases were picked from lists of known and predicted crystals by earlier calculations and learned potentials' estimates, so one may have been missed. Unmeasured cells that seem to be only the host with a little of the guest weren't counted."], "on HSE06": ["Our DFT code then relaxed the perfect cell and one of the defect's structures in HSE06, on the same lattice but without dispersion forces. The perfect cell's atoms moved by up to 0.02 Å, which gained 0.14 eV, and the defect's structures were given the same moves beforehand. The valence-band top and the gap of 1.35 eV are HSE06's by our DFT code for the crystal's own cell, whose atoms were relaxed likewise, but on a k-mesh and with its symmetry kept. That narrowed the gap by 0.13 eV.", "At each structure's end our DFT code searched for a lower electronic state, with the net spin free. The atoms were held in that search, so it can miss a state that is lower only once they have moved. For the states that count it found none more than 0.03 eV lower.", "With r²SCAN+rVV10, VASP also relaxed the states that are stable or nearly so in a larger supercell, of 114 atoms whose images lie 13.8 Å apart, and corrected them likewise. That changed their energies by +0.16 eV at 0. In that cell they and the perfect crystal were last relaxed with four k-points in place of one, which by itself changed their energies by up to 0.01 eV. HSE06 wasn't run in that cell, and its energies at those charges are given the same changes. Any other charge takes the change of the nearest one that was repeated.", "The defect is neutral at every Fermi level, with no level found in the gap. No positive state was found to be stable in the gap. No negative state was found to be stable in the gap.", "Counting from the valence-band top, the study from r²SCAN+rVV10's energies, in HSE06's gap of 1.48 eV on r²SCAN's structure, has no level in the gap.", "The defect's own relaxation in HSE06 gained 0.01 eV at 0."], "on DD-RSH-CAM": ["Our DFT code then relaxed the perfect cell and one of the defect's structures in DD-RSH-CAM, on the same lattice but without dispersion forces. The perfect cell's atoms moved by up to 0.02 Å, which gained 0.14 eV, and the defect's structures were given the same moves beforehand. The valence-band top and the gap of 1.38 eV are DD-RSH-CAM's by our DFT code for the crystal's own cell, whose atoms were relaxed likewise, but on a k-mesh and with its symmetry kept. That narrowed the gap by 0.11 eV. DD-RSH-CAM's share of exact exchange falls from 100% at short range to 8% at long range, which is the inverse of the crystal's electronic permittivity, and is half way between at 0.3 Å. Where a band edge is made of d levels whose shell isn't full, DD-RSH-CAM's gap can be far too wide: by 1 to 3 eV in the monoxides from MnO to NiO (Liu et al., 2020, J. Phys.: Condens. Matter 32, 015502). In our tests it is 0.7 eV too wide in TiO₂, whose shell is empty, and in LiCoO₂, whose cobalt has no moment, it is 6.5 eV where HSE06 gives 4.2.", "At each structure's end our DFT code searched for a lower electronic state, with the net spin free. The atoms were held in that search, so it can miss a state that is lower only once they have moved. For the states that count it found none more than 0.03 eV lower.", "With r²SCAN+rVV10, VASP also relaxed the states that are stable or nearly so in a larger supercell, of 114 atoms whose images lie 13.8 Å apart, and corrected them likewise. That changed their energies by +0.16 eV at 0. In that cell they and the perfect crystal were last relaxed with four k-points in place of one, which by itself changed their energies by up to 0.01 eV. DD-RSH-CAM wasn't run in that cell, and its energies at those charges are given the same changes. Any other charge takes the change of the nearest one that was repeated.", "The defect is neutral at every Fermi level, with no level found in the gap. No positive state was found to be stable in the gap. No negative state was found to be stable in the gap.", "Counting from the valence-band top, the study from r²SCAN+rVV10's energies, in HSE06's gap of 1.5 eV, has no level in the gap.", "The defect's own relaxation in DD-RSH-CAM gained 0.01 eV at 0."]}, "run_times": ["HSE06 single point, with a search for lower states, in our DFT code (54 atoms): 173 s on 8 vCPUs (AMD EPYC).", "HSE06 relaxation, with a search for lower states, in our DFT code (54 atoms): 100 s on 8 vCPUs (AMD EPYC).", "HSE06 band edges of the host in our DFT code, 2 runs (6 atoms): 11 to 12 s each on 16 vCPUs (AMD EPYC, Intel Xeon).", "HSE06 relaxation of the host's own cell in our DFT code (6 atoms): 13 s on 8 vCPUs (AMD EPYC).", "HSE06 relaxation, with a search for lower states, in our DFT code (55 atoms): 15 s on one H200.", "DD-RSH-CAM single point, with a search for lower states, in our DFT code (54 atoms): 247 s on 8 vCPUs (AMD EPYC).", "DD-RSH-CAM relaxation, with a search for lower states, in our DFT code (54 atoms): 138 s on 8 vCPUs (AMD EPYC).", "DD-RSH-CAM band edges of the host in our DFT code, 2 runs (6 atoms): 12 to 15 s each on 16 vCPUs (AMD EPYC, Intel Xeon).", "DD-RSH-CAM relaxation of the host's own cell in our DFT code (6 atoms): 11 s on 8 vCPUs (AMD EPYC).", "DD-RSH-CAM relaxation, with a search for lower states, in our DFT code (55 atoms): 23 s on one H200.", "HSE06 single point of a reference in our DFT code (1 atoms): 5 s on 8 vCPUs (AMD EPYC).", "r²SCAN+rVV10 single point, with a search for lower states, in our DFT code, 2 runs (54 to 55 atoms): 63 to 115 s each on 8 vCPUs (AMD EPYC).", "r²SCAN+rVV10 single point of a reference in our DFT code (1 atoms): 8 s on 8 vCPUs (AMD EPYC)."]}